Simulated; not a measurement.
{"material": "CoAl(110) on ZrO₂(001) (baddeleyite structure)", "family": "metal films on oxides and halides", "design": {"metal": "CoAl(110)", "substrate": "ZrO2(001)"}, "interface": "CoAl(110) on ZrO₂(001) (baddeleyite structure)", "metal_structure": "caesium chloride", "model": "A clean film on a clean face, at 0 K. It is strained to a common cell with at least six of its atoms to a layer, and never to a smaller one or a multiple of that, even where the two lattices match, so it usually meets the face at many different sites. The work of adhesion is the work to part them, or twice the metal's surface energy if that is less. The contact angle follows from it by the Young–Dupré equation.", "method": "r²SCAN+rVV10 with PAW at 450 eV, in the DFT code. The learned potential PET-MAD searched for the face's reconstruction and the film's placing, and DFT relaxed the lowest that it found, with the ceramic's lower half held and the film's outer layers rigid. There is no dipole correction. Each material's crystal and surface energy, and an insulator's band edges, were calculated once beforehand, and aren't among this design's timed runs.", "check_against_measurements": {"summary": "The work of adhesion was compared with published wetting, mostly read at second hand (Harding 1970, Ogino 1973, Li 1992, Gladkikh 2015, and others). Nearly all is of liquid drops, whose works were divided by 0.78, the median ratio of the liquids' measured tensions to the calculated surface energies. On 46 pairs, changes were 0.73 J/m² off, against 0.84 for predicting none, but changes of substrate alone were no better than predicting none, and Fe, Co and Ni on silica came out about 1 J/m² too low. So the least change is supported only for a change of metal. A single contact angle, fitted to all pairs, does better, at 0.60. Pairs that reacted in the laboratory were left out, though some are allowed here, such as Ti on MgO. The angle was not scored, and the height and the barrier are unchecked. Three pairs that were found later, on Y₂O₃ and BaTiO₃, were missed by 0.4 to 0.6 J/m², and leave those figures nearly as they are. Only 16 of the listed crystals were compared, so the rest are unchecked, as are films of Sb, Bi and compounds.", "properties": {"work of adhesion": {"bar": "missed, with an error in a change of 0.73 J/m² where at most 0.45 was allowed, and 73% of signs right where 80% were needed", "least_change_taken_as_resolved": "0.8 J/m²"}}, "failed": {"a work of adhesion's change between two substrates": "an error in a change of 0.68 J/m², against a bar of 0.45 and 0.60 for predicting no change"}}, "known_limit": "The work to part is the strained film's, while the metal's surface energy is the unstrained one. The contact angle, the cap on the work of adhesion and any interface energy therefore mix the two, and may be biased where the strain changes the film's area by over 5%, as it does in this cell. The size of that bias wasn't calculated.", "warnings": ["The film is perfectly ordered, and none of its elements is let gather at a face. Its contact angle is only formal."], "caution": "Some of these results are doubtful; see the notes after them.", "work_of_adhesion_J_per_m2": 1.66, "work_to_part_J_per_m2": 1.66, "work_to_part_before_sides_relax_J_per_m2": 2.48, "work_to_part_by_PET_MAD_J_per_m2": 1.31, "given_back_as_sides_relax_J_per_m2": {"film": 0.22, "ceramic": 0.6}, "contact_angle_degrees": 112, "metal_surface_energy_J_per_m2": 2.67, "ceramic_surface_energy_mean_of_both_faces_J_per_m2": 1.85, "first_layer_above_highest_ceramic_atom_angstrom": 1.31, "first_layer_to_nearest_ceramic_atom": {"Al–O": {"least_angstrom": 1.78, "mean_angstrom": 2.12, "film_atoms": 9, "film_atoms_near_the_least": 7, "near_means_within_angstrom": 0.35}, "Al–Zr": {"least_angstrom": 2.81, "mean_angstrom": 3.04, "film_atoms": 9, "film_atoms_near_the_least": 6, "near_means_within_angstrom": 0.35}, "Co–O": {"least_angstrom": 1.94, "mean_angstrom": 2.27, "film_atoms": 9, "film_atoms_near_the_least": 7, "near_means_within_angstrom": 0.35}, "Co–Zr": {"least_angstrom": 2.64, "mean_angstrom": 2.9, "film_atoms": 9, "film_atoms_near_the_least": 4, "near_means_within_angstrom": 0.35}}, "in_the_top_angstrom_of_a_cell_of_the_bare_face": "2 O and 1 Zr", "area_angstrom2": 107.4, "film_principal_strains": [0.0513, 0.0108], "angle_as_laid_between_film_shortest_in_plane_bond_and_face_shortest_repeat_degrees": 0.0, "k_mesh": [5, 1, 1], "electron_barrier_with_HSE06_edges_eV": 1.26, "ceramic_HSE06_gap_on_its_mesh_eV": 5.23, "barrier_range_over_the_middle_atoms_eV": 0.68, "barrier_definition": "The bulk's HSE06 conduction edge, lined up on the electrostatic potential at the slab's middle atoms, less the slab's r²SCAN+rVV10 Fermi level. The range is the span of those atoms' line-ups. That span is between single sites of a thin, relaxed slab, and isn't the mean's error. In 173 test designs the innermost atoms alone moved the mean by at most about 0.25 eV.", "bulk_HSE06_and_r2SCAN_edges_seconds_on_16_CPUs": 103, "crystals": ["ZrO₂ is indexed in P21/c, with a = 5.131 Å, b = 5.232 Å, c = 5.290 Å, β = 99.2°, as DFT relaxed it.", "CoAl is indexed in Pm-3m, with a = 2.818 Å, as DFT relaxed it. It started from the Materials Project's entry mp-284, which PET-MAD relaxed first."], "structure_relaxed_by_PET_MAD": {"cell_angstrom": [[5.131, 0.0, 0.0], [0.0, 20.929, 0.0], [0.0, 0.0, 28.54]], "elements": ["O", "O", "O", "O", "O", "O", "O", "O", "Zr", "Zr", "Zr", "Zr", "Zr", "Zr", "Zr", "Zr", "O", "O", "O", "O", "O", "O", "O", "O", "O", "O", "O", "O", "O", "O", "O", "O", "Zr", "Zr", "Zr", "Zr", "Zr", "Zr", "Zr", "Zr", "O", "O", "O", "O", "O", "O", "O", "O", "O", "O", "O", "O", "O", "O", "O", "O", "Zr", "Zr", "Zr", "Zr", "Zr", "Zr", "Zr", "Zr", "O", "O", "O", "O", "O", "O", "O", "O", "O", "O", "O", "O", "O", "O", "O", "O", "Zr", "Zr", "Zr", "Zr", "Zr", "Zr", "Zr", "Zr", "O", "O", "O", "O", "O", "O", "O", "O", "Al", "Al", "Al", "Al", "Al", "Al", "Al", "Al", "Al", "Co", "Co", "Co", "Co", "Co", "Co", "Co", "Co", "Co", "Al", "Al", "Al", "Al", "Al", "Al", "Al", "Al", "Al", "Co", "Co", "Co", "Co", "Co", "Co", "Co", "Co", "Co", "Al", "Al", "Al", "Al", "Al", "Al", "Al", "Al", "Al", "Co", "Co", "Co", "Co", "Co", "Co", "Co", "Co", "Co", "Al", "Al", "Al", "Al", "Al", "Al", "Al", "Al", "Al", "Co", "Co", "Co", "Co", "Co", "Co", "Co", "Co", "Co"], "positions_angstrom": [[1.502, 1.522, 5.5], [1.502, 6.755, 5.5], [1.502, 11.987, 5.5], [1.502, 17.219, 5.5], [3.831, 4.196, 5.853], [3.831, 9.428, 5.853], [3.831, 14.66, 5.853], [3.831, 19.893, 5.853], [0.28, 0.241, 6.418], [0.28, 5.473, 6.418], [0.28, 10.706, 6.418], [0.28, 15.938, 6.418], [2.656, 2.786, 6.655], [2.656, 8.018, 6.655], [2.656, 13.25, 6.655], [2.656, 18.483, 6.655], [4.166, 1.551, 7.164], [4.166, 6.784, 7.164], [4.166, 12.016, 7.164], [4.166, 17.248, 7.164], [1.073, 3.913, 7.59], [1.073, 9.145, 7.59], [1.073, 14.378, 7.59], [1.073, 19.61, 7.59], [1.43, 1.223, 8.071], [1.43, 6.456, 8.071], [1.43, 11.688, 8.071], [1.43, 16.92, 8.071], [3.413, 3.55, 8.598], [3.413, 8.782, 8.598], [3.413, 14.015, 8.598], [3.413, 19.247, 8.598], [5.085, 2.394, 9.004], [5.085, 7.626, 9.004], [5.085, 12.858, 9.004], [5.085, 18.091, 9.004], [2.214, 4.996, 9.369], [2.214, 10.229, 9.369], [2.214, 15.461, 9.369], [2.214, 20.693, 9.369], [3.872, 0.945, 9.763], [3.872, 6.177, 9.763], [3.872, 11.41, 9.763], [3.872, 16.642, 9.763], [0.624, 3.881, 10.402], [0.624, 9.114, 10.402], [0.624, 14.346, 10.402], [0.624, 19.578, 10.402], [1.093, 1.336, 10.777], [1.089, 6.55, 10.691], [1.07, 11.794, 10.742], [1.092, 17.029, 10.735], [3.016, 4.235, 11.269], [3.011, 9.486, 11.228], [2.992, 14.73, 11.27], [2.988, 20.001, 11.28], [4.642, 0.208, 11.675], [4.664, 5.43, 11.618], [4.621, 10.718, 11.651], [4.638, 15.928, 11.659], [1.825, 2.812, 12.09], [1.754, 8.092, 11.963], [1.741, 13.338, 12.054], [1.774, 18.533, 12.04], [3.474, 1.609, 12.629], [3.409, 6.875, 12.388], [3.344, 12.019, 12.541], [3.488, 17.418, 12.438], [0.31, 3.982, 13.062], [0.216, 9.189, 12.971], [0.24, 14.476, 12.969], [0.281, 19.712, 13.025], [0.76, 1.391, 13.546], [0.659, 6.578, 13.331], [0.583, 11.739, 13.465], [0.748, 17.079, 13.471], [2.777, 3.707, 13.909], [2.597, 8.917, 13.824], [2.629, 14.056, 13.876], [2.66, 19.324, 13.925], [4.351, 2.528, 14.444], [4.208, 7.719, 14.179], [4.122, 12.849, 14.385], [4.255, 18.134, 14.37], [1.553, 5.165, 14.549], [1.322, 10.204, 14.641], [1.462, 15.538, 14.684], [1.518, 20.752, 14.681], [3.077, 1.065, 15.449], [3.078, 6.341, 15.031], [2.891, 11.49, 15.459], [3.377, 16.369, 14.943], [0.619, 3.699, 15.767], [-0.292, 9.17, 15.58], [0.403, 13.92, 15.376], [-0.075, 19.665, 15.61], [5.246, 6.73, 17.158], [6.866, 25.313, 17.253], [3.516, 9.11, 17.055], [5.195, 13.912, 17.123], [6.98, 11.572, 17.116], [3.523, 16.25, 16.821], [5.14, 20.797, 17.149], [6.948, 18.456, 17.103], [3.292, 23.005, 17.118], [6.117, 9.251, 17.117], [7.752, 6.614, 16.918], [4.37, 11.601, 17.14], [6.083, 16.262, 17.205], [7.809, 13.95, 17.298], [4.313, 18.541, 17.155], [5.768, 23.091, 17.143], [7.615, 20.803, 17.16], [4.245, 25.183, 17.123], [6.931, 7.974, 19.018], [3.49, 5.655, 19.041], [5.194, 10.337, 19.059], [6.885, 15.029, 19.114], [3.498, 12.662, 19.101], [5.18, 17.346, 19.091], [6.835, 21.967, 19.095], [3.456, 19.645, 19.096], [5.143, 24.262, 19.13], [4.357, 7.977, 19.043], [6.069, 5.659, 19.107], [7.765, 10.301, 19.041], [4.33, 15.031, 19.078], [6.042, 12.668, 19.061], [7.809, 17.323, 19.078], [4.283, 21.948, 19.089], [6.052, 19.647, 19.085], [7.733, 24.257, 19.124], [5.191, 6.844, 21.048], [6.901, 25.448, 21.048], [3.48, 9.169, 21.048], [5.191, 13.82, 21.048], [6.901, 11.495, 21.048], [3.48, 16.146, 21.048], [5.191, 20.797, 21.048], [6.901, 18.471, 21.048], [3.48, 23.122, 21.048], [6.046, 9.169, 21.048], [7.756, 6.844, 21.048], [4.336, 11.495, 21.048], [6.046, 16.146, 21.048], [7.756, 13.82, 21.048], [4.336, 18.471, 21.048], [6.046, 23.122, 21.048], [7.756, 20.797, 21.048], [4.336, 25.448, 21.048], [6.901, 8.007, 23.04], [3.48, 5.681, 23.04], [5.191, 10.332, 23.04], [6.901, 14.983, 23.04], [3.48, 12.658, 23.04], [5.191, 17.309, 23.04], [6.901, 21.96, 23.04], [3.48, 19.634, 23.04], [5.191, 24.285, 23.04], [4.335, 8.007, 23.04], [6.046, 5.681, 23.04], [7.756, 10.332, 23.04], [4.335, 14.983, 23.04], [6.046, 12.658, 23.04], [7.756, 17.309, 23.04], [4.335, 21.96, 23.04], [6.046, 19.634, 23.04], [7.756, 24.285, 23.04]]}, "structure_relaxed_by_DFT": {"cell_angstrom": [[5.131, 0.0, 0.0], [0.0, 20.929, 0.0], [0.0, 0.0, 28.54]], "elements": ["O", "O", "O", "O", "O", "O", "O", "O", "Zr", "Zr", "Zr", "Zr", "Zr", "Zr", "Zr", "Zr", "O", "O", "O", "O", "O", "O", "O", "O", "O", "O", "O", "O", "O", "O", "O", "O", "Zr", "Zr", "Zr", "Zr", "Zr", "Zr", "Zr", "Zr", "O", "O", "O", "O", "O", "O", "O", "O", "O", "O", "O", "O", "O", "O", "O", "O", "Zr", "Zr", "Zr", "Zr", "Zr", "Zr", "Zr", "Zr", "O", "O", "O", "O", "O", "O", "O", "O", "O", "O", "O", "O", "O", "O", "O", "O", "Zr", "Zr", "Zr", "Zr", "Zr", "Zr", "Zr", "Zr", "O", "O", "O", "O", "O", "O", "O", "O", "Al", "Al", "Al", "Al", "Al", "Al", "Al", "Al", "Al", "Co", "Co", "Co", "Co", "Co", "Co", "Co", "Co", "Co", "Al", "Al", "Al", "Al", "Al", "Al", "Al", "Al", "Al", "Co", "Co", "Co", "Co", "Co", "Co", "Co", "Co", "Co", "Al", "Al", "Al", "Al", "Al", "Al", "Al", "Al", "Al", "Co", "Co", "Co", "Co", "Co", "Co", "Co", "Co", "Co", "Al", "Al", "Al", "Al", "Al", "Al", "Al", "Al", "Al", "Co", "Co", "Co", "Co", "Co", "Co", "Co", "Co", "Co"], "positions_angstrom": [[1.502, 1.522, 5.5], [1.502, 6.755, 5.5], [1.502, 11.987, 5.5], [1.502, 17.219, 5.5], [3.831, 4.196, 5.853], [3.831, 9.428, 5.853], [3.831, 14.66, 5.853], [3.831, 19.893, 5.853], [0.28, 0.241, 6.418], [0.28, 5.473, 6.418], [0.28, 10.706, 6.418], [0.28, 15.938, 6.418], [2.656, 2.786, 6.655], [2.656, 8.018, 6.655], [2.656, 13.25, 6.655], [2.656, 18.483, 6.655], [4.166, 1.551, 7.164], [4.166, 6.784, 7.164], [4.166, 12.016, 7.164], [4.166, 17.248, 7.164], [1.073, 3.913, 7.59], [1.073, 9.145, 7.59], [1.073, 14.378, 7.59], [1.073, 19.61, 7.59], [1.43, 1.223, 8.071], [1.43, 6.456, 8.071], [1.43, 11.688, 8.071], [1.43, 16.92, 8.071], [3.413, 3.55, 8.598], [3.413, 8.782, 8.598], [3.413, 14.015, 8.598], [3.413, 19.247, 8.598], [5.085, 2.394, 9.004], [5.085, 7.626, 9.004], [5.085, 12.858, 9.004], [5.085, 18.091, 9.004], [2.214, 4.996, 9.369], [2.214, 10.229, 9.369], [2.214, 15.461, 9.369], [2.214, 20.693, 9.369], [3.872, 0.945, 9.763], [3.872, 6.177, 9.763], [3.872, 11.41, 9.763], [3.872, 16.642, 9.763], [0.624, 3.881, 10.402], [0.624, 9.114, 10.402], [0.624, 14.346, 10.402], [0.624, 19.578, 10.402], [1.086, 1.337, 10.744], [1.084, 6.557, 10.666], [1.069, 11.799, 10.71], [1.088, 17.031, 10.702], [3.018, 4.234, 11.241], [3.014, 9.482, 11.207], [2.995, 14.731, 11.251], [2.993, 20.002, 11.255], [4.642, 0.217, 11.683], [4.654, 5.445, 11.628], [4.628, 10.714, 11.657], [4.638, 15.931, 11.67], [1.823, 2.815, 12.09], [1.764, 8.092, 11.983], [1.747, 13.333, 12.069], [1.777, 18.535, 12.039], [3.446, 1.595, 12.606], [3.391, 6.862, 12.382], [3.332, 12.004, 12.522], [3.48, 17.426, 12.4], [0.291, 3.994, 13.036], [0.212, 9.192, 12.96], [0.24, 14.484, 12.953], [0.285, 19.734, 13.004], [0.743, 1.41, 13.502], [0.633, 6.584, 13.294], [0.591, 11.752, 13.405], [0.74, 17.092, 13.42], [2.76, 3.705, 13.877], [2.603, 8.924, 13.812], [2.647, 14.056, 13.867], [2.664, 19.337, 13.898], [4.352, 2.553, 14.431], [4.227, 7.721, 14.217], [4.142, 12.847, 14.375], [4.265, 18.161, 14.347], [1.527, 5.167, 14.512], [1.333, 10.224, 14.612], [1.469, 15.554, 14.655], [1.53, 20.784, 14.647], [3.122, 1.043, 15.414], [2.968, 6.411, 14.972], [2.895, 11.488, 15.433], [3.375, 16.386, 14.893], [0.636, 3.678, 15.758], [-0.327, 9.252, 15.556], [0.467, 13.87, 15.331], [-0.058, 19.68, 15.581], [5.266, 6.711, 17.067], [6.932, 25.309, 17.198], [3.507, 9.123, 17.014], [5.216, 13.933, 17.066], [7.0, 11.567, 17.074], [3.564, 16.238, 16.761], [5.162, 20.782, 17.114], [6.98, 18.437, 17.056], [3.297, 22.98, 17.074], [6.12, 9.267, 17.061], [7.802, 6.638, 16.878], [4.4, 11.598, 17.08], [6.11, 16.248, 17.15], [7.83, 13.961, 17.217], [4.338, 18.525, 17.093], [5.782, 23.08, 17.088], [7.634, 20.775, 17.1], [4.281, 25.151, 17.056], [6.936, 7.962, 18.959], [3.518, 5.646, 18.98], [5.199, 10.326, 19.006], [6.908, 15.018, 19.048], [3.507, 12.663, 19.032], [5.2, 17.334, 19.028], [6.857, 21.948, 19.034], [3.486, 19.634, 19.034], [5.17, 24.252, 19.076], [4.362, 7.965, 18.965], [6.085, 5.643, 19.027], [7.774, 10.294, 18.989], [4.346, 15.022, 19.024], [6.05, 12.658, 18.995], [7.834, 17.315, 19.023], [4.304, 21.94, 19.029], [6.079, 19.633, 19.027], [7.756, 24.24, 19.06], [5.207, 6.834, 20.98], [6.917, 25.438, 20.98], [3.497, 9.16, 20.98], [5.207, 13.811, 20.98], [6.917, 11.485, 20.98], [3.497, 16.136, 20.98], [5.207, 20.787, 20.98], [6.917, 18.462, 20.98], [3.497, 23.113, 20.98], [6.062, 9.16, 20.98], [7.772, 6.834, 20.98], [4.352, 11.485, 20.98], [6.062, 16.136, 20.98], [7.772, 13.811, 20.98], [4.352, 18.462, 20.98], [6.062, 23.113, 20.98], [7.772, 20.787, 20.98], [4.352, 25.438, 20.98], [6.917, 7.997, 22.973], [3.497, 5.671, 22.973], [5.207, 10.322, 22.973], [6.917, 14.973, 22.973], [3.497, 12.648, 22.973], [5.207, 17.299, 22.973], [6.917, 21.95, 22.973], [3.497, 19.624, 22.973], [5.207, 24.275, 22.973], [4.352, 7.997, 22.973], [6.062, 5.671, 22.973], [7.772, 10.322, 22.973], [4.352, 14.973, 22.973], [6.062, 12.648, 22.973], [7.772, 17.299, 22.973], [4.352, 21.95, 22.973], [6.062, 19.624, 22.973], [7.772, 24.275, 22.973]]}, "notes_on_the_results": {"warnings": ["The ceramic's top, from which the height is taken, is at its highest O, and 0.22 Å above the bare face's. Of the atoms in its outer 1 Å, 3 of 8 O have risen by 0.21 to 0.23 Å, 3 of 8 O have sunk by 0.21 to 0.31 Å and 1 of 4 Zr has sunk by 0.12 Å. The rest have kept their heights within 0.1 Å."]}, "run_times": ["search of a film's placings with PET-MAD (168 atoms): 165 s on 16 vCPUs (AMD EPYC).", "r²SCAN+rVV10 relaxation of a slab, 5 runs (72 to 168 atoms): 44 to 494 s each on 16 vCPUs (AMD EPYC, Intel Xeon).", "r²SCAN+rVV10 levels of a slab (168 atoms): 63 s on 16 vCPUs (AMD EPYC)."]}